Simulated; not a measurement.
{"material": "amorphous SiO₂/largely crystalline HfO₂ with an oxide layer of 75% Al and 25% Ho", "family": "dipole layers between amorphous silica and largely crystalline hafnia", "design": {"dopant": "Al", "codopant": "Ho", "share": 25}, "added_cations_1e14_per_cm2": {"Al": 5.44, "Ho": 1.81}, "method": "Learned potentials made this structure. NEP89 quenched the two films, and PET-MAD relaxed them, and then, with every mass set to 25 u, melted the middle of the stack at 5000 K, held it at 3200 K for 4.5 ps, cooled it to 1400 K in 9 ps and then to 100 K, and relaxed it. r²SCAN in our DFT code at 500 eV (PAW, Γ point, dipole correction) then relaxed it for up to 12 steps, towards 0.12 eV/Å. Atoms tagged 0 stayed where the potentials put them, and those tagged 2 moved as one body. The undoped stacks' and crystalline oxides' values were calculated beforehand in our DFT code, with the same PAW files. A threshold shift is the vacuum step of a blank, which is the same stack with a layer of HfO₂, less this stack's. The learned potential is poor for open 4f shells, so it melted Y in place of Ho, and only the DFT relaxation tells the two apart. There Ho is trivalent, with its 4f electrons held in the core, so their levels are left out of the gap.", "check_against_measurements": "This method missed its check: for six elements, differences between mean shifts were 0.32 V off, where 0.25 was allowed and predicting no change gives 0.44. That supports a large change's direction, and not its size. The other quantities are unchecked. Measured with Al alone, in other stacks: +40 mV for each 10¹⁴/cm² (Suarez-Segovia et al., IEEE Electron Device Letters), and +0.12 V for 0.56 nm of its oxide (Zheng et al., IEEE Transactions on Electron Devices, 2022). No measured shift was compared for Ho.", "limits": "There is no silicon channel, gate metal or fixed charge, and the layer was put at the interface by hand. The potentials have no explicit long-range electrostatics. PET-MAD's energies favour large dipoles more than r²SCAN's do, so it probably exaggerates differences between layers. The slab's free faces can set its gap. The melt's height is fixed by an assumed volume for each oxide, which the added thickness mostly repeats.", "note": "This is one small glass. Its step scatters from glass to glass by 0.6 to 1.2 V, depending on the layer, so only the mean of many is a prediction. A state's shares are as our DFT code divides it among the atoms, and another division would give other shares.", "caution": "Some of these results are doubtful; see the notes after them.", "zero_of_the_shifts": "The blank only adds HfO₂ to HfO₂, which should shift nothing, yet its vacuum step lies 0.26 ± 0.05 V from that of the stack with no layer, for an unknown cause. So the zero of these shifts is unsure by about that much, and those from the blank were mostly more negative than the measured ones.", "threshold_shift_of_all_cells_V": {"mean": 0.084, "standard_error": 0.072, "cells": 127, "mean_from_the_stack_with_no_layer": 0.348}, "r2SCAN": {"vacuum_step_hafnia_less_silica_eV": -0.229, "slab_gap_eV": 3.487, "highest_filled_state_shares": {"O": 0.94, "Si": 0.02, "Hf": 0.0, "Al": 0.01, "Ho": 0.02}, "lowest_empty_state_shares": {"O": 0.65, "Si": 0.34, "Hf": 0.0, "Al": 0.0, "Ho": 0.0}, "threshold_shift_V": -0.505, "largest_force_left_eV_per_angstrom": 0.068, "dopants": {"Al": {"effective_coordination_number": 4.04, "oxygen_bond_angstrom": 1.784, "share_of_its_oxygens_on_Si": 0.33, "share_of_its_oxygens_on_Hf": 0.52}, "Ho": {"effective_coordination_number": 4.26, "oxygen_bond_angstrom": 2.184, "share_of_its_oxygens_on_Si": 0.44, "share_of_its_oxygens_on_Hf": 0.44}}, "Si_O_Si_bridges": 42, "oxygens_on_one_Si": 11, "O_O_bonds": 0}, "structure_from_the_learned_potentials": {"cell_angstrom": [10.5, 10.5, 29.0], "elements": "O O Si O O O O O O O Si O O O Si Si O O Si Si O O Si Si O O Si O Si Si O Si Si Si Si Si O Si Si O Si O Si O O O O O Si O O O O O O Si O O O O O O O Si O O Si O O O O O O Hf Hf Hf O O O Hf O O O O O Hf O O O Hf Hf Hf O O O Hf O O O O O Hf O O O O O O O Hf O O O O Hf O Hf O O Hf Hf O O O Hf O O O O O Hf O Hf Hf Hf Hf O Hf O O O Hf O Hf O Al Al O O Ho Al Al O O O O Ho O Al O O O Al O", "tags": "10100010110100101111011010000011100011111111101011110000100000100001011122112221211122111112122221211212212122121111121221112222222111121112222111111111111111111111", "positions_angstrom": [[8.224, 8.465, 10.11], [10.096, 2.97, 6.225], [0.971, 9.782, 11.439], [10.276, 7.886, 8.348], [8.275, 9.634, 7.705], [0.673, 5.413, 7.467], [8.586, 5.274, 10.293], [6.567, 9.819, 5.56], [1.111, 6.348, 9.902], [0.787, 0.512, 12.438], [7.968, 6.648, 6.574], [5.865, 6.426, 13.372], [10.433, 0.871, 7.77], [6.603, 4.826, 8.566], [6.211, 7.384, 12.154], [10.237, 1.318, 6.215], [4.178, 1.16, 13.453], [2.23, 9.184, 18.022], [7.974, 1.575, 12.022], [1.651, 5.059, 10.746], [8.426, 7.992, 5.718], [3.837, 2.571, 11.291], [5.38, 6.979, 14.877], [3.906, 7.888, 8.124], [2.429, 9.065, 11.622], [9.047, 0.356, 5.591], [1.273, 0.52, 8.601], [5.052, 3.951, 6.744], [8.095, 9.594, 6.092], [8.754, 8.41, 8.657], [8.776, 1.542, 13.452], [3.948, 9.164, 11.062], [3.16, 2.74, 9.842], [2.573, 0.771, 6.061], [4.541, 2.48, 7.195], [5.128, 10.182, 6.225], [4.55, 0.155, 11.005], [10.228, 7.849, 14.944], [8.612, 9.049, 11.576], [8.899, 7.226, 15.686], [7.273, 5.847, 9.635], [4.933, 8.332, 12.008], [4.76, 1.432, 12.014], [2.624, 4.253, 9.706], [2.387, 5.42, 12.077], [2.347, 10.496, 7.496], [8.212, 0.093, 11.43], [4.578, 6.407, 7.975], [9.443, 3.846, 10.247], [0.329, 4.1, 10.995], [6.346, 6.581, 10.683], [8.604, 2.683, 10.976], [7.896, 7.128, 8.143], [5.435, 1.147, 6.907], [3.135, 2.264, 6.399], [9.962, 4.317, 7.187], [6.367, 1.851, 12.084], [4.354, 2.448, 8.802], [2.32, 7.533, 7.885], [6.473, 6.124, 6.217], [8.878, 5.3, 6.464], [1.109, 0.936, 5.38], [4.061, 8.505, 9.585], [0.96, 6.769, 8.361], [9.624, 3.639, 8.634], [4.681, 8.892, 7.11], [5.628, 5.337, 7.368], [1.916, 1.79, 9.385], [3.78, 10.468, 5.301], [10.185, 8.808, 11.714], [10.178, 9.453, 14.643], [0.867, 10.034, 9.804], [5.747, 5.707, 21.688], [7.002, 2.205, 23.27], [8.634, 3.947, 18.327], [6.015, 2.259, 19.558], [8.47, 5.709, 21.875], [5.748, 2.206, 21.688], [5.71, 0.456, 23.644], [3.37, 7.478, 18.314], [5.708, 7.462, 23.644], [7.115, 4.08, 19.693], [1.182, 4.514, 15.563], [7.786, 6.145, 18.124], [0.455, 3.958, 23.636], [9.586, 7.458, 22.163], [2.215, 5.748, 17.864], [9.71, 9.098, 18.3], [0.186, 7.0, 13.656], [3.39, 0.434, 18.169], [8.575, 0.4, 18.342], [7.004, 9.204, 23.27], [1.956, 3.945, 19.711], [3.222, 2.208, 21.884], [5.75, 9.203, 21.686], [9.585, 3.958, 22.162], [0.456, 0.457, 23.637], [7.136, 7.581, 20.012], [8.472, 9.207, 21.876], [9.833, 7.295, 19.991], [4.761, 9.153, 17.939], [4.334, 7.46, 22.174], [7.258, 9.1, 18.01], [8.152, 7.456, 23.693], [2.897, 3.958, 23.696], [4.569, 7.52, 19.994], [5.709, 3.96, 23.645], [9.882, 3.954, 20.043], [8.149, 3.958, 23.688], [1.747, 9.206, 23.27], [4.616, 3.963, 20.04], [0.455, 7.457, 23.637], [1.907, 7.422, 19.756], [7.375, 2.25, 18.004], [6.096, 5.842, 19.584], [8.342, 4.27, 16.314], [0.726, 2.22, 19.477], [0.498, 5.702, 21.68], [9.814, 2.195, 18.019], [1.748, 5.705, 23.268], [7.004, 5.708, 23.269], [8.118, 0.233, 16.374], [4.564, 0.4, 19.945], [6.153, 1.425, 15.325], [9.585, 0.458, 22.164], [3.22, 9.21, 21.884], [2.896, 0.458, 23.699], [3.221, 5.709, 21.882], [0.495, 2.206, 21.682], [8.151, 0.456, 23.691], [4.336, 0.458, 22.175], [4.579, 2.258, 18.155], [6.125, 10.0, 16.275], [0.78, 9.221, 19.533], [5.958, 9.236, 19.615], [4.336, 3.96, 22.173], [7.113, 0.465, 19.781], [3.464, 3.97, 18.328], [9.9, 0.499, 20.022], [0.497, 9.203, 21.682], [8.468, 2.207, 21.875], [1.749, 2.207, 23.268], [2.894, 7.458, 23.697], [0.786, 5.683, 19.635], [4.118, 0.319, 16.26], [1.635, 2.8, 15.866], [0.838, 5.761, 16.697], [3.358, 2.964, 15.544], [0.95, 7.342, 16.006], [8.169, 2.198, 15.528], [7.857, 5.986, 16.285], [4.399, 1.652, 15.098], [1.861, 0.547, 19.605], [0.391, 1.77, 15.171], [6.214, 6.055, 15.866], [10.219, 5.341, 17.951], [2.05, 6.069, 14.052], [5.901, 8.552, 15.044], [10.438, 0.571, 13.982], [2.005, 2.362, 17.683], [4.675, 5.72, 18.154], [3.8, 6.877, 15.102], [8.487, 7.748, 18.776], [7.596, 8.185, 12.48]]}, "structure_after_r2SCAN": {"cell_angstrom": [10.5, 10.5, 29.0], "elements": "O O Si O O O O O O O Si O O O Si Si O O Si Si O O Si Si O O Si O Si Si O Si Si Si Si Si O Si Si O Si O Si O O O O O Si O O O O O O Si O O O O O O O Si O O Si O O O O O O Hf Hf Hf O O O Hf O O O O O Hf O O O Hf Hf Hf O O O Hf O O O O O Hf O O O O O O O Hf O O O O Hf O Hf O O Hf Hf O O O Hf O O O O O Hf O Hf Hf Hf Hf O Hf O O O Hf O Hf O Al Al O O Ho Al Al O O O O Ho O Al O O O Al O", "tags": "10100010110100101111011010000011100011111111101011110000100000100001011122112221211122111112122221211212212122121111121221112222222111121112222111111111111111111111", "positions_angstrom": [[8.239, 8.497, 10.11], [10.096, 2.97, 6.225], [0.984, 9.815, 11.46], [10.276, 7.886, 8.348], [8.275, 9.634, 7.705], [0.673, 5.413, 7.467], [8.587, 5.271, 10.284], [6.567, 9.819, 5.56], [1.105, 6.346, 9.898], [0.745, 0.541, 12.455], [7.968, 6.648, 6.574], [5.863, 6.49, 13.383], [10.433, 0.871, 7.77], [6.603, 4.826, 8.566], [6.235, 7.421, 12.154], [10.237, 1.318, 6.215], [4.248, 0.993, 13.371], [2.214, 9.334, 18.072], [7.977, 1.587, 12.018], [1.652, 5.071, 10.756], [8.426, 7.992, 5.718], [3.825, 2.558, 11.298], [5.355, 7.05, 14.88], [3.906, 7.888, 8.124], [2.465, 9.141, 11.632], [9.047, 0.356, 5.591], [1.273, 0.52, 8.601], [5.052, 3.951, 6.744], [8.095, 9.594, 6.092], [8.754, 8.41, 8.657], [8.725, 1.601, 13.473], [3.971, 9.196, 11.036], [3.158, 2.744, 9.844], [2.573, 0.771, 6.061], [4.541, 2.48, 7.195], [5.128, 10.182, 6.225], [4.572, 0.181, 10.868], [10.21, 7.926, 14.954], [8.655, 9.052, 11.583], [8.861, 7.319, 15.672], [7.265, 5.837, 9.647], [4.995, 8.413, 11.984], [4.78, 1.4, 11.947], [2.637, 4.264, 9.728], [2.368, 5.455, 12.093], [2.347, 10.496, 7.496], [8.263, 0.1, 11.461], [4.578, 6.407, 7.975], [9.451, 3.849, 10.246], [0.336, 4.102, 10.99], [6.36, 6.59, 10.694], [8.619, 2.681, 10.968], [7.896, 7.128, 8.143], [5.435, 1.147, 6.907], [3.135, 2.264, 6.399], [9.962, 4.317, 7.187], [6.372, 1.853, 12.002], [4.354, 2.448, 8.802], [2.32, 7.533, 7.885], [6.473, 6.124, 6.217], [8.878, 5.3, 6.464], [1.109, 0.936, 5.38], [4.053, 8.481, 9.589], [0.96, 6.769, 8.361], [9.624, 3.639, 8.634], [4.681, 8.892, 7.11], [5.628, 5.337, 7.368], [1.914, 1.808, 9.362], [3.78, 10.468, 5.301], [10.226, 8.797, 11.699], [10.128, 9.522, 14.619], [0.878, 10.053, 9.818], [5.746, 5.865, 21.725], [7.0, 2.363, 23.306], [8.614, 4.069, 18.34], [5.989, 2.406, 19.576], [8.469, 5.867, 21.912], [5.746, 2.364, 21.724], [5.708, 0.614, 23.681], [3.345, 7.632, 18.391], [5.707, 7.62, 23.681], [7.093, 4.222, 19.702], [1.205, 4.633, 15.586], [7.764, 6.29, 18.138], [0.454, 4.116, 23.673], [9.585, 7.616, 22.2], [2.191, 5.904, 17.921], [9.699, 9.246, 18.333], [0.186, 7.054, 13.683], [3.391, 0.58, 18.19], [8.564, 0.555, 18.371], [7.003, 9.362, 23.306], [1.934, 4.103, 19.788], [3.221, 2.366, 21.921], [5.749, 9.361, 21.723], [9.583, 4.116, 22.198], [0.454, 0.615, 23.674], [7.137, 7.73, 20.051], [8.47, 9.365, 21.913], [9.812, 7.438, 20.01], [4.753, 9.298, 17.979], [4.333, 7.618, 22.211], [7.248, 9.228, 18.043], [8.15, 7.614, 23.73], [2.895, 4.116, 23.733], [4.564, 7.688, 20.042], [5.707, 4.118, 23.682], [9.856, 4.112, 20.07], [8.148, 4.116, 23.725], [1.746, 9.364, 23.306], [4.609, 4.109, 20.087], [0.453, 7.615, 23.674], [1.887, 7.578, 19.816], [7.338, 2.382, 18.009], [6.097, 5.993, 19.628], [8.311, 4.372, 16.328], [0.71, 2.388, 19.512], [0.497, 5.86, 21.717], [9.793, 2.331, 18.063], [1.747, 5.863, 23.305], [7.002, 5.866, 23.306], [8.09, 0.372, 16.407], [4.559, 0.558, 19.964], [6.103, 1.492, 15.291], [9.584, 0.616, 22.2], [3.218, 9.368, 21.921], [2.894, 0.616, 23.736], [3.219, 5.867, 21.919], [0.493, 2.364, 21.719], [8.15, 0.614, 23.728], [4.335, 0.616, 22.212], [4.542, 2.428, 18.175], [6.102, 10.09, 16.304], [0.765, 9.389, 19.567], [5.954, 9.382, 19.657], [4.335, 4.118, 22.209], [7.105, 0.615, 19.802], [3.429, 4.141, 18.424], [9.9, 0.649, 20.052], [0.496, 9.361, 21.719], [8.467, 2.365, 21.912], [1.748, 2.365, 23.305], [2.893, 7.616, 23.734], [0.742, 5.845, 19.667], [4.101, 0.401, 16.275], [1.59, 2.889, 15.835], [0.842, 5.875, 16.726], [3.228, 2.887, 15.271], [0.915, 7.454, 16.034], [8.08, 2.301, 15.538], [7.83, 6.09, 16.302], [4.341, 1.619, 14.991], [1.856, 0.729, 19.6], [0.301, 1.865, 15.191], [6.181, 6.129, 15.88], [10.206, 5.454, 17.964], [2.03, 6.11, 14.054], [5.87, 8.622, 15.089], [10.381, 0.652, 14.001], [1.986, 2.585, 17.673], [4.654, 5.878, 18.22], [3.771, 6.944, 15.042], [8.466, 7.896, 18.795], [7.637, 8.184, 12.478]]}, "notes_on_the_results": {"known_limit": "Where our DFT code holds a lanthanide's 4f shell in the core, it uses pslibrary's PAW files with an added f projector. That projector was set by agreement with VASP, so a repeat in VASP isn't wholly independent. "}, "run_times": ["melt and quench of 2 cells with the learned potential PET-MAD, 64 runs (164 atoms): 3,241 to 6,886 s each on 4 vCPUs (AMD EPYC, Intel Xeon).", "r²SCAN relaxation in our DFT code, 128 runs (164 atoms): 120 to 968 s each on 16 vCPUs (AMD EPYC, Intel Xeon).", "HSE06 single point in our DFT code, 4 runs (164 atoms): 566 to 756 s each on 16 vCPUs (AMD EPYC, Intel Xeon)."]}